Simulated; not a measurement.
{"formula": "Mg4MnS5", "space_group": "C2/m", "property": "magnetic ordering temperature, exchange couplings and magnons", "method": {"name": "r²SCAN fit to collinear orders' energies, with a classical Monte Carlo", "program": "The DFT code and UppASD 6.0.2", "known_error": "On insulators in our tests, it came within a quarter of the measured ordering temperature for 8 of 17, and was mostly too high."}, "notes": ["These values belong to the calculated collinear order, which may well not be the real one, and another order would have others.", "The couplings are from the energies of collinear orders, with the relaxed crystal held. 14 runs were made, in cells of up to 40 atoms. The k-meshes have 18 to 36 points.", "The model leaves out anisotropy, which can hold a collinear order against a small gain.", "The Curie–Weiss temperature is much rougher than an ordering temperature, and can have the wrong sign where couplings compete.", "A coupling's neighbours are the number of such pairs that an atom of its first site has, on average.", "With the same couplings, quantum spins S would have mean-field and Curie–Weiss temperatures (S + 1)/S times as large as these classical ones.", "For Cr, Mn, Fe and Ni, r²SCAN's couplings are about 1.2 to 2.2 times too strong (judging by Alaei et al., arXiv:2504.15764). Classical spins order too low, which partly hides that in the temperature.", "The remaining notes are on the crystal's structure and ground state.", "A non-collinear magnetic order, of which none was calculated, may be lower.", "r²SCAN can choose the wrong magnetic order, or give one to a crystal that really has none."], "caution": "Some of these results are doubtful; see the notes after them.", "values": {"neel_temperature_K": null, "mean_field_temperature_K": null, "curie_weiss_temperature_K": -48, "model_keeps_the_order": false, "magnon_bandwidth_meV": null, "mean_spins_with_what_they_induce_μB": {"Mn": 5.0}, "chief_couplings": [{"pair": "Mn–Mn", "distance_Å": 3.68, "neighbours": 2, "spins": "half opposed", "J_meV": -2.88}, {"pair": "Mn–Mn", "distance_Å": 6.37, "neighbours": 4, "spins": "25% opposed", "J_meV": -0.7}, {"pair": "Mn–Mn", "distance_Å": 7.36, "neighbours": 2, "spins": "opposed", "J_meV": -1.12}, {"pair": "Mn–Mn", "distance_Å": 8.23, "neighbours": 4, "spins": "75% opposed", "J_meV": -0.43}]}, "structure": {"cell": {"a": 12.201, "b": 3.679, "c": 9.012, "beta": 119.5}, "sites": [["Mg", "4i", 0.2004, 0, 0.7999], ["Mg", "4i", 0.4005, 0, 0.6008], ["Mn", "2a", 0, 0, 0], ["S", "2c", 0, 0, 0.5], ["S", "4i", 0.1999, 0, 0.3], ["S", "4i", 0.4, 0, 0.0999]], "relaxed_in": "r²SCAN", "starting_structure": "a calculated one from the Alexandria database"}, "ground_state": {"method": "r²SCAN", "program": "dft", "energy_above_hull_meV_per_atom": 15, "magnetic_order": "antiferromagnetic"}, "notes_on_the_results": {"notes": ["They are fitted to E = −Σ J e·e over pairs of unit vectors, so a positive J favours parallel spins. There are 4 couplings, out to 8.2 Å, which take in those of longer bonds. The fit misses the energies by 0.47 meV per spin, where those energies span 8.7 meV per spin. So large a misfit could hide weak couplings that matter, so the results are rough.", "All of one atom's couplings add up to: Mn +1.69 meV. In such a sum each counts as positive where it favours this order. In the model, parallel spins lie 7.1 meV per spin above this order, with the structure held.", "Cooled in UppASD, the model ends in a spiral or canted state, 2.3 meV per spin below this order. That gain is 73.1% of the cooled state's energy. In that state the Mn–Mn pairs at 3.68 Å that are parallel in this order have a mean cosine of −0.44, and the Mn–Mn pairs at 6.37 Å that are parallel in this order have a mean cosine of −0.52.", "In a classical Monte Carlo (UppASD) the cooled state orders at 12 K, against 24 K in mean field. Since that state isn't the collinear order that was calculated, neither of its temperatures is given as a value.", "The remaining notes are on the crystal's structure and ground state.", "Without a U, the gap in r²SCAN of a compound with moments on an open d shell can be several times too narrow."]}, "run_times": {"this_property": ["r²SCAN single point, 8 runs (spin-polarised): from 8 s (20 atoms, 36 k-points) to 15 s (40 atoms, 18 k-points) on 16 vCPUs (AMD EPYC), summing to 99 s.", "r²SCAN single point, 6 runs (20 atoms, spin-polarised): from 15 s (30 k-points) to 19 s (36 k-points) on 4 vCPUs (AMD EPYC), summing to 1.7 min.", "UppASD, classical Heisenberg Monte Carlo temperature scan with the model's ground state (4 spins and 24 couplings per cell, supercells of some thousands of spins): 16 s on 16 vCPUs (Intel Xeon).", "Together these used 37 vCPU-minutes."]}}